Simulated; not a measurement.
{"formula": "Mg2RhB6", "space_group": "Pbam", "property": "relaxed structure and formation energy", "method": {"name": "r²SCAN", "program": "dft", "known_error": "On alloys and other crystals with few anions or none in our tests, it missed measured formation enthalpies by 0.05 eV per atom and volumes by 1.5% on average. Its competing phases and elements may have used any of our builds. Put on one zero, their energies agreed within 0.13 meV per atom in nine of ten, but about one magnetic run in fifty ended in another state."}, "notes": ["A learned potential took the relaxation's first steps, and DFT finished it. No distortion of lower symmetry was looked for, except any that an order of spins or orbitals brings, so the crystal may be unstable against one.", "The hull is built from a list of measured and predicted phases of these elements, in the same method. Most of those were relaxed by a learned potential and then loosely by DFT, which in a few left the potential's cell as it was.", "In our tests the cohesive energies of 22 transition metals missed by 0.4 eV per atom on average, and a compound carries its elements' errors in proportion.", "The states at the Fermi level are averaged over about 0.1 eV.", "A label such as Mg1 counts that element's sites, in the structure's order.", "The formation energy is relative to hcp Mg, fcc Rh and α-rhombohedral B.", "Our list of phases has no other structure of this formula, so none was compared."], "values": {"formation_energy_eV_per_atom": -0.3, "energy_above_hull_meV_per_atom": 0, "cohesive_energy_eV_per_atom": 5.41, "band_gap_eV": 0.0, "states_at_fermi_level_per_eV_per_atom": 0.07, "unenhanced_sommerfeld_coefficient_mJ_per_K2_per_mol_of_atoms": 0.16, "density_g_per_cm3": 4.28, "volume_Å3_per_atom": 9.32, "magnetic_order": "none", "dimensions_of_bonding": 3, "is_polar": false, "nearest_neighbours_Å": {"B–B": 1.71, "Rh–B": 2.25, "Mg–B": 2.43}, "neighbours": {"Mg1": "12 B at 2.43 to 2.49 Å and 2 Rh at 2.74 Å", "Mg2": "14 B at 2.60 to 2.75 Å and 3 Rh (1 at 2.97, 1 at 2.99 and 1 at 3.05 Å)", "Rh": "10 B at 2.25 to 2.30 Å and 5 Mg at 2.74 to 3.05 Å", "B1, B2, B4 and B5": "3 B at 1.71 to 1.81 Å, 2 Rh at 2.25 to 2.30 Å and 4 Mg at 2.44 to 2.67 Å", "B3": "3 B (1 at 1.73, 1 at 1.75 and 1 at 1.77 Å) and 6 Mg (2 at 2.43, 2 at 2.44 and 2 at 2.75 Å)", "B6": "3 B (2 at 1.77 and 1 at 1.81 Å), 2 Rh at 2.28 Å and 4 Mg (2 at 2.46 and 2 at 2.60 Å)"}, "shortest_distances_of_other_pairs_Å": {"Mg–Mg": 3.0, "Rh–Rh": 3.43}, "lowest_mixture_of_other_formulas": [{"formula": "MgB4", "space_group": "Pnma", "share_of_atoms": 0.37, "formation_energy_eV_per_atom": -0.174, "structure_is_from": "the Materials Project"}, {"formula": "MgRhB", "space_group": "P6_222", "share_of_atoms": 0.333, "formation_energy_eV_per_atom": -0.504, "structure_is_from": "OQMD"}, {"formula": "MgB7", "space_group": "Imma", "share_of_atoms": 0.296, "formation_energy_eV_per_atom": -0.16, "structure_is_from": "the Materials Project"}], "energy_above_that_mixture_meV_per_atom": -20}, "structure": {"cell": {"a": 8.834, "b": 11.069, "c": 3.43}, "sites": [["Mg", "4g", 0.0553, 0.128, 0], ["Mg", "4g", 0.1751, 0.4144, 0], ["Rh", "4g", 0.142, 0.6811, 0], ["B", "4h", 0.0189, 0.2884, 0.5], ["B", "4h", 0.0556, 0.565, 0.5], ["B", "4h", 0.0929, 0.9749, 0.5], ["B", "4h", 0.1306, 0.8194, 0.5], ["B", "4h", 0.2043, 0.2391, 0.5], ["B", "4h", 0.2447, 0.0792, 0.5]], "relaxed_in": "r²SCAN", "before_relaxation": {"source": "a calculated one from the Open Quantum Materials Database", "space_group": "Pbam", "cell": {"a": 8.84, "b": 11.069, "c": 3.446}, "sites": [["Mg", "4g", 0.0553, 0.1275, 0], ["Mg", "4g", 0.1756, 0.4143, 0], ["Rh", "4g", 0.1418, 0.681, 0], ["B", "4h", 0.0193, 0.2884, 0.5], ["B", "4h", 0.0556, 0.5647, 0.5], ["B", "4h", 0.0931, 0.9748, 0.5], ["B", "4h", 0.1305, 0.8197, 0.5], ["B", "4h", 0.2042, 0.239, 0.5], ["B", "4h", 0.2446, 0.0789, 0.5]]}}, "notes_on_the_results": {"notes": ["The relaxed crystal is itself among the listed phases, one from OQMD.", "No moments survive from a start with parallel spins.", "It has no gap, as the valence and conduction bands overlap, by at least 0.33 eV."]}, "run_times": {"relaxation_and_ground_state": ["The learned potential PET-MAD, first guess at the structure, which DFT may not use (36 atoms): 12 s on 4 vCPUs (Intel Xeon).", "r²SCAN single point (36 atoms, 32 k-points, spin-polarised): 27 s on 4 vCPUs (AMD EPYC).", "r²SCAN single point, 3 runs (36 atoms): from 9 s (96 k-points, light settings) to 13 s (264 k-points) on 16 vCPUs (AMD EPYC), summing to 33 s.", "r²SCAN relaxation (36 atoms, 144 k-points, 6 steps): 18 s on 16 vCPUs (AMD EPYC).", "r²SCAN single point with band energies, 4 runs (36 atoms, 144 k-points): from 13 s (bands at 7 k-points) to 36 s (bands at 426 k-points) on 16 vCPUs (AMD EPYC), summing to 90 s.", "Together these used 40 vCPU-minutes."]}}